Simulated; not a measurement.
{"formula": "AuSb2H4F16", "space_group": "P-1", "property": "Bader charges", "method": {"name": "r²SCAN+rVV10, with Bader's analysis of the density", "program": "our DFT code", "known_error": "In our tests on over 100 crystals, our DFT code's and VASP's mean charges of an element differed by 0.01 e in the median, and by about 0.3 e at most, in perchlorates, where our DFT code's match a calculation with all the electrons."}, "notes": ["Sites are numbered by element in the order of the structure's list, and are given only where an element's atoms differ by 0.05 e or more.", "A Bader charge is not an oxidation state: in a salt it's usually smaller, and in an alloy it also counts how the atoms share the space.", "Our own script averages the atoms' charges, and gives any maximum of the density on a bond between two like atoms of a non-metal or metalloid to those atoms.", "The values leave out spin–orbit coupling.", "The remaining notes are on the crystal's structure and ground state.", "Without a U, the gap in r²SCAN+rVV10 of a compound with moments on an open d shell can be several times too narrow.", "With spin–orbit coupling a gap in r²SCAN+rVV10 is usually too narrow, so it needn't be nearer the real one than the gap without.", "r²SCAN+rVV10 can choose the wrong magnetic order, or give one to a crystal that really has none."], "caution": "The crystal's structure or ground state is in some doubt; see the notes after the results.", "structure": {"cell": {"a": 5.509, "b": 5.492, "c": 9.115, "alpha": 90.09, "beta": 84.5, "gamma": 87.93}, "sites": [["Au", "1a", 0, 0, 0], ["Sb", "2i", 0.4249, 0.2932, 0.7383], ["H", "2i", 0.0871, 0.2545, 0.462], ["H", "2i", 0.123, 0.2276, 0.2457], ["F", "2i", 0.0043, 0.7224, 0.6227], ["F", "2i", 0.1767, 0.233, 0.6109], ["F", "2i", 0.208, 0.1891, 0.1451], ["F", "2i", 0.1818, 0.4561, 0.8652], ["F", "2i", 0.3093, -0.0075, 0.8385], ["F", "2i", 0.3492, 0.6878, 0.1202], ["F", "2i", 0.3535, 0.9015, 0.3828], ["F", "2i", 0.4783, 0.4186, 0.3554]], "relaxed_in": "r²SCAN+rVV10", "starting_structure": "a measured one from the Crystallography Open Database"}, "values": {"mean_charges_e": {"Au": 1.3, "Sb": 3.4, "H": 0.77, "F": -0.7}, "charges_of_unlike_sites_e": {"F1": -0.74, "F2": -0.72, "F3": -0.68, "F4": -0.7, "F5": -0.66, "F6": -0.7, "F7": -0.69, "F8": -0.7}, "mean_basin_volumes_Å3": {"Au": 18.6, "Sb": 8.2, "H": 0.8, "F": 14.7}}, "ground_state": {"method": "r²SCAN+rVV10", "program": "our DFT code", "energy_above_hull_meV_per_atom": 0, "magnetic_order": "ferromagnetic", "kind_of_order_is_decided_in_this_method": false}, "notes_on_the_results": {"notes": ["The remaining notes are on the crystal's structure and ground state.", "Its volume ends 8% smaller and its cell's b ends 6% shorter than in the measured structure from which it began. The calculation leaves out thermal and zero-point expansion.", "The magnetic order is undecided, since the lowest states are too close to rank with confidence.", "The gap depends on the order: in r²SCAN+rVV10 and on the same k-points, another state, with opposed spins and no net moment, has a gap that is 0.08 eV wider."]}, "run_times": {"this_property": ["Our DFT code, r²SCAN+rVV10 single point with Bader charges (23 atoms, 144 k-points, spin-polarised): 47 s on 16 vCPUs (AMD EPYC)."]}}